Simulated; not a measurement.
{"formula": "Zr5Ru6Zn", "space_group": "Immm", "property": "orbital make-up of the electronic states", "method": {"name": "r²SCAN, with Löwdin's projections of the states", "program": "our DFT code", "known_error": "In our tests on 61 crystals, our DFT code and VASP agreed within 0.05 eV on a centre and 1 point on a share nine times in ten, but another choice of orbitals often changes a share by 10 to 60% of itself, and typically moves a centre by 0.1 eV, or by 0.3 for an early metal's d and 0.7 for a metal's p."}, "notes": ["Our DFT code projects the states on free atoms' orbitals, made orthogonal by Löwdin's method, and our own script averages over energy, so counts and shares are approximate.", "A shell's centre is the mean energy of the middle 80% of its filled states, over all its element's atoms, and its marks are the means around their 10% and 90% points. Its count includes its share of the bonds, so a formally empty shell has one too.", "In our tests against measurement (in arXiv:1505.05245 and arXiv:2007.11150), r²SCAN put the d states of Zn and Cd 1.6 to 3.2 eV too high.", "Energies are from the Fermi level, and states are counted down to −12 eV, or −17 for Zr 4d and Zn 3d. A shell may have gaps between its marks, so its centre is a mean and needn't be a level. Weight in a distant band can pull a mark far out, and the centre too.", "Densities of states are of both spins, and are converged to about 5%, except beside narrow peaks and in dips. Those at the Fermi level are averaged over about 0.1 eV, so beside a steep edge they take in its tail.", "The rest of the states lies in shells that aren't named, such as most elements' outer s, or in no orbital, as between the atoms. Most metals' empty p shells aren't projected on, so their neighbours' counts and shares take in part of that weight."], "structure": {"cell": {"a": 4.538, "b": 6.471, "c": 13.599}, "sites": [["Zr", "2a", 0, 0, 0], ["Zr", "4i", 0, 0, 0.3453], ["Zr", "4j", 0.5, 0, 0.1699], ["Ru", "4h", 0, 0.2581, 0.5], ["Ru", "8l", 0, 0.2479, 0.1675], ["Zn", "2d", 0.5, 0, 0.5]], "relaxed_in": "r²SCAN", "starting_structure": "a guess, made by putting other elements into another crystal's structure, and relaxing or resizing it with learned potentials"}, "values": {"filled_shells": {"Zr 4d": {"electrons_per_atom": 2.9, "centre_eV": -2.63, "lower_mark_eV": -4.1, "upper_mark_eV": -0.8}, "Ru 4d": {"electrons_per_atom": 7.4, "centre_eV": -2.27, "lower_mark_eV": -3.8, "upper_mark_eV": -0.9}, "Zn 3d": {"electrons_per_atom": 10.0, "centre_eV": -6.73, "lower_mark_eV": -6.8, "upper_mark_eV": -6.5}}, "states_at_the_fermi_level_per_eV_per_atom": 0.36, "mean_states_per_eV_per_atom_in_ranges_from_the_fermi_level": {"−1.5 to 0 eV": 0.95, "−0.3 to 0 eV": 0.46, "0 to 0.3 eV": 0.28, "0 to 1.5 eV": 0.43}, "shares_at_the_fermi_level_percent": {"Ru 4d": 41, "Zr 4d": 30, "the rest": 29}, "states_at_the_fermi_level_per_eV_per_atom_of_its_element": {"Zr 4d": 0.26, "Ru 4d": 0.3, "Zn 3d": 0.013}}, "ground_state": {"method": "r²SCAN", "program": "our DFT code", "energy_above_hull_meV_per_atom": 0, "magnetic_order": "none"}, "notes_on_the_results": {"notes": ["Within 1.5 eV of the Fermi level the density of states, per eV and atom and averaged over about 0.1 eV, is highest (1.69) at the lower end of that range. Within 1.5 eV of the Fermi level it is lowest (0.14) at +0.70 eV."]}, "run_times": {"this_property": ["Our DFT code, r²SCAN single point with density of states (12 atoms, 8×8×8 k-mesh, 15×15×15 k-mesh for the density of states): 66 s on 16 vCPUs (AMD EPYC)."]}}